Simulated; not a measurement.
{"formula": "Sr2Ir3PdGe4", "space_group": "P-4m2", "property": "orbital make-up of the electronic states", "method": {"name": "r²SCAN, with Löwdin's projections of the states", "program": "our DFT code", "known_error": "In our tests on 61 crystals, our DFT code and VASP agreed within 0.05 eV on a centre and 1 point on a share nine times in ten, but another choice of orbitals often changes a share by 10 to 60% of itself, and typically moves a centre by 0.1 eV, or by 0.3 for an early metal's d and 0.7 for a metal's p."}, "notes": ["Our DFT code projects the states on free atoms' orbitals, made orthogonal by Löwdin's method, and our own script averages over energy, so counts and shares are approximate.", "A shell's centre is the mean energy of the middle 80% of its filled states, over all its element's atoms, and its marks are the means around their 10% and 90% points. Its count includes its share of the bonds, so a formally empty shell has one too.", "Energies are from the Fermi level, and states are counted down to −12 eV, or −17 for Ge 4s and Ge 4p. A shell may have gaps between its marks, so its centre is a mean and needn't be a level. Weight in a distant band can pull a mark far out, and the centre too.", "Densities of states are of both spins, and are converged to about 5%, except beside narrow peaks and in dips. Those at the Fermi level are averaged over about 0.1 eV, so beside a steep edge they take in its tail.", "The rest of the states lies in shells that aren't named, such as most elements' outer s, or in no orbital, as between the atoms. Most metals' empty p shells aren't projected on, so their neighbours' counts and shares take in part of that weight.", "The empty d shell of Sr is projected on for the shares, and not for the counts.", "The d shell of Sr is wide enough to take in part of the neighbours' states, so its weight at the Fermi level can be too high.", "These states are calculated without spin–orbit coupling, which would split Ir 5d."], "structure": {"cell": {"a": 4.351, "c": 10.056}, "sites": [["Sr", "2g", 0, 0.5, 0.253], ["Ir", "1a", 0, 0, 0], ["Ir", "2g", 0, 0.5, 0.6245], ["Pd", "1b", 0.5, 0.5, 0], ["Ge", "1c", 0.5, 0.5, 0.5], ["Ge", "1d", 0, 0, 0.5], ["Ge", "2g", 0, 0.5, 0.872]], "relaxed_in": "r²SCAN", "starting_structure": "a calculated one from the Alexandria database"}, "values": {"filled_shells": {"Ir 5d": {"electrons_per_atom": 8.2, "centre_eV": -2.88, "lower_mark_eV": -5.1, "upper_mark_eV": -1.2}, "Pd 4d": {"electrons_per_atom": 9.3, "centre_eV": -3.74, "lower_mark_eV": -5.2, "upper_mark_eV": -2.2}, "Ge 4s": {"electrons_per_atom": 1.5, "centre_eV": -9.24, "lower_mark_eV": -10.8, "upper_mark_eV": -3.7}, "Ge 4p": {"electrons_per_atom": 2.9, "centre_eV": -3.74, "lower_mark_eV": -6.1, "upper_mark_eV": -0.7}}, "states_at_the_fermi_level_per_eV_per_atom": 0.62, "mean_states_per_eV_per_atom_in_ranges_from_the_fermi_level": {"−1.5 to 0 eV": 0.44, "−0.3 to 0 eV": 0.53, "0 to 0.3 eV": 0.6, "0 to 1.5 eV": 0.47}, "shares_at_the_fermi_level_percent": {"Ir 5d": 35, "Ge 4p": 31, "Sr 4d": 16, "Pd 4d": 7, "Ge 4s": 3, "the rest": 8}, "states_at_the_fermi_level_per_eV_per_atom_of_its_element": {"Sr 4d": 0.49, "Ir 5d": 0.73, "Pd 4d": 0.43, "Ge 4s": 0.054, "Ge 4p": 0.49}}, "ground_state": {"method": "r²SCAN", "program": "our DFT code", "energy_above_hull_meV_per_atom": 66, "magnetic_order": "none"}, "notes_on_the_results": {"notes": ["Within 1.5 eV of the Fermi level the density of states, per eV and atom and averaged over about 0.1 eV, is highest (0.62) at the Fermi level. Within 1.5 eV of the Fermi level it is lowest (0.33) at the upper end of that range."]}, "run_times": {"this_property": ["Our DFT code, r²SCAN single point with density of states, 2 runs (10 atoms, 256 k-points, 1,575-point k-mesh for the density of states): 26 to 31 s each on 16 vCPUs (AMD EPYC).", "Of these, the runs added for the analysis of the shells (methods run: r²SCAN) used 8.3 vCPU-minutes.", "Of these, the runs added for the analysis of the Fermi level (methods run: r²SCAN) used 6.9 vCPU-minutes.", "A calculation may also rest on runs that weren't added for it."]}}